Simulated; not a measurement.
{"series": "Permittivity and gap: anatase TiO₂ with n times 1 Sc for Ti and 1 interstitial H, in the lowest arrangement found, stress-free", "what_changes": "the share", "about": "These values are gathered from the members' own records, and the series may have further members that aren't given here. A pair of members is compared in the methods that have both. The methods disagree on it if two put it in opposite orders, each by more than any stated margin, and it's otherwise too close to tell if one is within that margin. Signs are counted likewise. A percentage is null where the mean size is within the margin. Agreement between methods doesn't show that they're right.", "quantities": [{"quantity": "1000 over the mean static permittivity", "methods_and_checks": [{"for": ["n = 0"], "about": "DFT in VASP at 0 K, in small ordered cells, from structures that the learned potential PET-MAD proposed. Each functional has its own relaxations. A ferroelectric cell's permittivity is that of one frozen domain. So a dopant or strain that makes it more polar can lower it here, and yet raise it at room temperature, by bringing the Curie point nearer. No such permittivity has a check against measurements. Of the checks against measurements that bear on such cells, r²SCAN+rVV10 passed 1 and missed 2, as the members' records say."}, {"for": ["n = 1 in 16 formula units, Ti₁₅ScHO₃₂", "n = 1 in 8 formula units, Ti₇ScHO₁₆", "n = 2 in 8 formula units, Ti₆Sc₂H₂O₁₆"], "about": "DFT in VASP at 0 K, in small ordered cells, from structures that the learned potential PET-MAD proposed. Each functional has its own relaxations. A ferroelectric cell's permittivity is that of one frozen domain. So a dopant or strain that makes it more polar can lower it here, and yet raise it at room temperature, by bringing the Curie point nearer. No such permittivity has a check against measurements. Of the checks against measurements that bear on such cells, r²SCAN+rVV10 passed 1 and missed 3, as the members' records say. It missed the check of changes with doping and alloying. A doped cell is one arrangement in one shape of cell, either of which can decide the sign of a change."}], "members": [{"member": "n = 0", "r²SCAN+rVV10": 21.0, "PBEsol": 19.3, "LDA": 22.4}, {"member": "n = 1 in 16 formula units, Ti₁₅ScHO₃₂", "note": "By formal charges, its ions' shifts give a polarisation in µC/cm² of 1.3 in r²SCAN+rVV10, 1.2 in PBEsol and 0.7 in the LDA.", "r²SCAN+rVV10": 21.3, "PBEsol": 19.3, "LDA": 23.7}, {"member": "n = 1 in 8 formula units, Ti₇ScHO₁₆", "note": "By formal charges, its ions' shifts give a polarisation in µC/cm² of 2.5 in r²SCAN+rVV10, 2.3 in PBEsol and 1.3 in the LDA.", "r²SCAN+rVV10": 23.1, "PBEsol": 20.8, "LDA": 25.7}, {"member": "n = 2 in 8 formula units, Ti₆Sc₂H₂O₁₆", "r²SCAN+rVV10": 27.3, "PBEsol": 25.2, "LDA": 31.7}], "agreement": {"margin": 0.4, "all methods": {"on_each_member's_sign": {"agree": 4, "disagree": 0}, "on_each_pair's_order": {"agree": 5, "disagree": 0, "too_close_to_tell": 1}}, "PBEsol against r²SCAN+rVV10": {"on_each_member's_sign": {"agree": 4, "disagree": 0}, "on_each_pair's_order": {"agree": 5, "disagree": 0, "too_close_to_tell": 1}, "mean_difference": -2.03, "mean_absolute_difference_as_percent_of_the_mean_size": 8.7, "mean_absolute_difference_in_changes_between_members_as_percent_of_their_mean_size": 9.2}, "LDA against r²SCAN+rVV10": {"on_each_member's_sign": {"agree": 4, "disagree": 0}, "on_each_pair's_order": {"agree": 5, "disagree": 0, "too_close_to_tell": 1}, "mean_difference": 2.7, "mean_absolute_difference_as_percent_of_the_mean_size": 11.7, "mean_absolute_difference_in_changes_between_members_as_percent_of_their_mean_size": 44.4}}}, {"quantity": "the permittivity between fields of ±1 MV/cm along the most polarisable axis", "methods_and_checks": [{"for": ["n = 0"], "about": "DFT in VASP at 0 K, in small ordered cells, from structures that the learned potential PET-MAD proposed. Each functional has its own relaxations. Of the checks against measurements that bear on such cells, r²SCAN+rVV10 passed none and missed 1, as the members' records say."}, {"for": ["n = 1 in 16 formula units, Ti₁₅ScHO₃₂", "n = 1 in 8 formula units, Ti₇ScHO₁₆", "n = 2 in 8 formula units, Ti₆Sc₂H₂O₁₆"], "about": "DFT in VASP at 0 K, in small ordered cells, from structures that the learned potential PET-MAD proposed. Each functional has its own relaxations. Of the checks against measurements that bear on such cells, r²SCAN+rVV10 passed none and missed 1, as the members' records say. A doped cell is one arrangement in one shape of cell, either of which can decide the sign of a change."}], "members": [{"member": "n = 0", "r²SCAN+rVV10": 57.3, "PBEsol": 62.6, "LDA": 53.1}, {"member": "n = 1 in 16 formula units, Ti₁₅ScHO₃₂", "r²SCAN+rVV10": 60.0, "PBEsol": 65.8, "LDA": 53.4}, {"member": "n = 1 in 8 formula units, Ti₇ScHO₁₆", "r²SCAN+rVV10": 53.3, "PBEsol": 58.6, "LDA": 48.9}, {"member": "n = 2 in 8 formula units, Ti₆Sc₂H₂O₁₆", "r²SCAN+rVV10": 45.7, "PBEsol": 50.3, "LDA": 39.3}], "agreement": {"margin": 1.6, "all methods": {"on_each_member's_sign": {"agree": 4, "disagree": 0}, "on_each_pair's_order": {"agree": 5, "disagree": 0, "too_close_to_tell": 1}}, "PBEsol against r²SCAN+rVV10": {"on_each_member's_sign": {"agree": 4, "disagree": 0}, "on_each_pair's_order": {"agree": 6, "disagree": 0}, "mean_difference": 5.25, "mean_absolute_difference_as_percent_of_the_mean_size": 9.7, "mean_absolute_difference_in_changes_between_members_as_percent_of_their_mean_size": 7.7}, "LDA against r²SCAN+rVV10": {"on_each_member's_sign": {"agree": 4, "disagree": 0}, "on_each_pair's_order": {"agree": 5, "disagree": 0, "too_close_to_tell": 1}, "mean_difference": -5.4, "mean_absolute_difference_as_percent_of_the_mean_size": 10.0, "mean_absolute_difference_in_changes_between_members_as_percent_of_their_mean_size": 19.6}}}, {"quantity": "the gap, in eV", "methods_and_checks": [{"for": ["n = 0"], "about": "DFT in VASP at 0 K, in small ordered cells, from structures that the learned potential PET-MAD proposed. Each functional has its own relaxations, but for the hybrids and any G₀W₀, which are on the r²SCAN+rVV10 structures. Of the checks against measurements that bear on such cells, HSE06 passed 1 and missed none, as the members' records say."}, {"for": ["n = 1 in 16 formula units, Ti₁₅ScHO₃₂", "n = 1 in 8 formula units, Ti₇ScHO₁₆", "n = 2 in 8 formula units, Ti₆Sc₂H₂O₁₆"], "about": "DFT in VASP at 0 K, in small ordered cells, from structures that the learned potential PET-MAD proposed. Each functional has its own relaxations, but for the hybrids and any G₀W₀, which are on the r²SCAN+rVV10 structures. Of the checks against measurements that bear on such cells, HSE06 passed 1 and missed none, as the members' records say. A doped cell is one arrangement in one shape of cell, either of which can decide the sign of a change."}], "members": [{"member": "n = 0", "r²SCAN+rVV10": 2.55, "PBEsol": 2.14, "LDA": 2.11, "HSE06": 3.69, "dielectric-dependent hybrid": 3.5, "G₀W₀": 3.91}, {"member": "n = 1 in 16 formula units, Ti₁₅ScHO₃₂", "r²SCAN+rVV10": 2.58, "PBEsol": 2.2, "LDA": 2.18, "HSE06": 3.74, "dielectric-dependent hybrid": 3.61}, {"member": "n = 1 in 8 formula units, Ti₇ScHO₁₆", "r²SCAN+rVV10": 2.56, "PBEsol": 2.17, "LDA": 2.16, "HSE06": 3.73, "dielectric-dependent hybrid": 3.65}, {"member": "n = 2 in 8 formula units, Ti₆Sc₂H₂O₁₆", "r²SCAN+rVV10": 2.63, "PBEsol": 2.24, "LDA": 2.23, "HSE06": 3.8, "dielectric-dependent hybrid": 3.88}], "agreement": {"margin": 0.02, "all methods": {"on_each_member's_sign": {"agree": 4, "disagree": 0}, "on_each_pair's_order": {"agree": 4, "disagree": 1, "too_close_to_tell": 1}}, "PBEsol against r²SCAN+rVV10": {"on_each_member's_sign": {"agree": 4, "disagree": 0}, "on_each_pair's_order": {"agree": 4, "disagree": 0, "too_close_to_tell": 2}, "mean_difference": -0.392, "mean_absolute_difference_as_percent_of_the_mean_size": 15.2, "mean_absolute_difference_in_changes_between_members_as_percent_of_their_mean_size": 34.6}, "LDA against r²SCAN+rVV10": {"on_each_member's_sign": {"agree": 4, "disagree": 0}, "on_each_pair's_order": {"agree": 4, "disagree": 0, "too_close_to_tell": 2}, "mean_difference": -0.41, "mean_absolute_difference_as_percent_of_the_mean_size": 15.9, "mean_absolute_difference_in_changes_between_members_as_percent_of_their_mean_size": 46.2}, "HSE06 against r²SCAN+rVV10": {"on_each_member's_sign": {"agree": 4, "disagree": 0}, "on_each_pair's_order": {"agree": 4, "disagree": 0, "too_close_to_tell": 2}, "mean_difference": 1.16, "mean_absolute_difference_as_percent_of_the_mean_size": 45.0, "mean_absolute_difference_in_changes_between_members_as_percent_of_their_mean_size": 38.5}, "dielectric-dependent hybrid against r²SCAN+rVV10": {"on_each_member's_sign": {"agree": 4, "disagree": 0}, "on_each_pair's_order": {"agree": 4, "disagree": 0, "too_close_to_tell": 2}, "mean_difference": 1.08, "mean_absolute_difference_as_percent_of_the_mean_size": 41.9, "mean_absolute_difference_in_changes_between_members_as_percent_of_their_mean_size": 369.2}}}]}